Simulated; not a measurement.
{"formula": "Ga6Ge5", "space_group": "R-3c", "property": "optical response and colour of a metal", "method": {"name": "r²SCAN", "program": "dft", "known_error": "In our tests on 21 metals, its reflectance near 633 nm missed the measured one by 4 percentage points in the median, but by 19 to 28 in copper, TiN and AuAl₂, and in an earlier test by 38 in VN."}, "notes": ["The spectrum is that of independent particles, without local fields or spin–orbit coupling. The free electrons' damping isn't calculated, but taken as 0.1 eV. The transitions between bands are smeared by 0.1 eV, and their lifetimes, which would smooth peaks and dips, are left out.", "A reflectance is a flat surface's at normal incidence, and the colour is that of its mirror reflection in daylight. They and ε are means over polarisations. The film is free-standing and has that mean ε, and the sunlight is AM1.5G. The sphere is far smaller than the wavelength, and a value for a range is a mean over photon energy."], "caution": "Some of these results are doubtful; see the notes after them.", "structure": {"cell": {"a": 11.496, "c": 11.593}, "sites": [["Ga", "36f", 0.0787, 0.2393, 0.4061], ["Ge", "12c", 0, 0, 0.1442], ["Ge", "18e", 0.3564, 0, 0.25]], "relaxed_in": "r²SCAN", "starting_structure": "a guess, made by putting other elements into another crystal's structure, and relaxing or resizing it with learned potentials"}, "values": {"unscreened_plasma_energy_of_free_electrons_eV": null, "polarisation_of_plasmon_and_onset": "none, as they are those of the mean ε", "lowest_plasmon_eV": null, "interband_onset_eV": null, "reflectance_percent": {"450 nm": 66, "550 nm": 64, "633 nm": 65, "650 nm": 65}, "permittivity_at_633_nm": {"ε1": 11, "ε2": 51}, "interband_ε2": {"0.5 eV": 6.9, "0.75 eV": 9.7, "1 eV": 16, "1.25 eV": 36, "1.5 eV": 54, "2 eV": 51, "3 eV": 29, "5 eV": 6.9}, "colour_CIELAB": {"L*": 84, "a*": 2, "b*": -1, "C*": 2}, "sunlight_absorbed_by_an_opaque_piece_percent": 37, "daylight_through_a_10_nm_film_percent": 8, "width_of_hyperbolic_range_eV": 0.0, "absorption_of_a_small_sphere_in_water_um2_per_um3": {"400 to 700 nm": 6.6, "700 to 1350 nm": 1.4}, "mean_interband_ε2_from_800_to_2500_nm": 24}, "ground_state": {"method": "r²SCAN", "program": "dft", "energy_above_hull_meV_per_atom": 70, "magnetic_order": "none"}, "notes_on_the_results": {"notes": ["In this method it is a semimetal, whose few free carriers depend on how the Fermi level is smeared. Their plasma energy comes out about 0.2 eV, which is too rough to count as a value, and the plasmon gets none either.", "Up to 8 eV, the mean ε₂ of the transitions between bands has a local peak of 58 at 1.6 eV. It is already over 1 at 0.3 eV, the lowest energy that is looked at, so no onset is given.", "At 633 nm, depending on the polarisation, it reflects 64% across c and 67% along c, a contrast of 3 points.", "The absorption of a small sphere of it in water has no strong, clear peak between 0.5 and 5 eV, but rises to 46 μm² per μm³ by 5 eV. The sphere's plasmon needs ε₁ near −3.5 and a small ε₂.", "From 2.10 eV to 2.63 eV, ε₁ is negative for one polarisation and positive for another. But to count as hyperbolic it has to be larger in size than ε₂ in both, and no such range is 0.05 eV wide. Within that stretch it comes nearest at 2.44 eV, where ε is 3.5 + 37i across c and −7.3 + 41i along c.", "The remaining notes are on the crystal's structure and ground state.", "The ground state's bands, in r²SCAN, touch or overlap only slightly, and that functional can close a real gap."]}, "run_times": {"this_property": ["r²SCAN single point with independent-particle optics (22 atoms, 108 k-points, 275 bands, k·p interpolation between the k-points): 3.0 min on 4 vCPUs (AMD EPYC)."]}}